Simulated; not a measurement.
{"what": "Decomposition of cymene in the gas", "formula": "C10H14", "abbreviations": {"cymene": "p-cymene, C10H14"}, "about": "The first step by which one uncharged molecule falls into two, in the gas, which competes with atomic layer deposition. Routes of several steps, chains of radicals, reactions between molecules and those on surfaces weren't searched, and any of them can be far faster. The molecule is a precursor, a co-reactant or a possible by-product of a cycle that deposits a conductor, and may never have been made. Formulas show which atoms are joined, and no multiple bonds.", "method": {"program": "The DFT code, in Gaussian basis sets, with all electrons and scalar relativity (X2C), but for the values that are marked as in plane waves.", "search": "The learned potential OrbMol-v2 searched each species' shapes, conformers and spins. It also ranked the breaking of every bond outside a ring, and the usual eliminations, in which an atom or group moves through a ring of up to six to another that then leaves. It sought the saddles of up to six with low products. DFT followed the loss of each ligand from a metal, and what the potential found likeliest of the rest. Retro-ene steps, those that break two bonds of a ring, and most within one alkyl group weren't searched.", "structures": "The lowest few forms of each low spin, and the saddles, were relaxed in PBE0-D3(BJ), which also gave the harmonic vibrations. That used x2c-TZVPPall on C and H, and the energies' basis on other atoms.", "energies": "Single points on those structures, each with a search for lower electronic states, in x2c-TZVPPall (quadruple zeta from K on) with added diffuse functions, and with no counterpoise correction. Open shells are unrestricted, and so is a singlet where that lowers it. Each species has the spin that is lowest in ωB97M-V, which is the main method, and a saddle has the molecule's. ωB97M(2) is a double hybrid, which can fail badly for a partly filled d shell.", "CCSD(T)": "On restricted Hartree–Fock orbitals, in x2c-TZVPPall, plus MP2's change on going to x2c-QZVPPall with added diffuse functions. Hf to Hg instead have cc-pwCVTZ-PP and cc-pwCVQZ-PP, with core potentials. The valence is correlated, with any shells just under it. It isn't extrapolated to a complete basis.", "plane_waves": "Four functionals that are used on metals' surfaces are shown for comparison, and enter no rate. They are PAW single points on the same structures and spins, with 10 Å or more between periodic images, and cutoffs centred on 510 or 570 eV. RPBE has no dispersion, and optB88-vdW is close kin to rev-vdW-DF2, so their agreement shows little.", "thermal_terms": "An ideal gas of rigid rotors with unscaled harmonic vibrations, in one conformer. The entropy of modes under about 100 cm⁻¹ is damped by Grimme's formula. All the methods share these terms, and the spin–orbit shift.", "charges_and_bond_orders": "Intrinsic charges come from the DFT code's own form of intrinsic atomic orbitals, and bond orders are Wiberg–Mayer indices in similar orbitals.", "rates": "A channel with a saddle has transition-state theory's rate, with no tunnelling. One without is a rough ceiling, as no path was calculated: the equilibrium constant, times the rate at which its products would rejoin at every collision of hard spheres 5 Å across. That ceiling and kT/h cap every channel. A barrier to rejoining, a change of spin or the need to line up can make the real rate lower by powers of ten. Each is then slowed to 100 Pa of N2 by Lindemann and Hinshelwood's formula, with strong collisions and harmonic states. They're forward rates alone, and an error of 10 kJ/mol changes one 8-fold at 300 °C. The shared entropies' error can be tenfold too, and isn't in the spread."}, "check_against_measurements": "On 36 measured main-group bond enthalpies (nearly all to H, halogens or alkyls, and none of them to Ga or In), ωB97M-V is off by a mean of 10 kJ/mol (3.1%), and passes the marks that were set beforehand. Against 5 measured rates of silanes' and aluminium alkyls' eliminations at high pressure, the rates were off by a mean factor of 18.1 in ωB97M-V, 19.8 in PBE0-D3(BJ) and 86.0 in r²SCAN-D4. As free-energy barriers, in ωB97M-V, 8 differences between them of over 0.2 eV (0.68 on average) were 29% off, and 100% had the right sign. So ωB97M-V missed our pass mark (tenfold, with differences under 50% off and 85% right in sign). No transition metal's rate was checked, nor the slowing at low pressure.", "searched": {"starts_of_the_molecule": 24, "channels_ranked_by_the_learned_potential": 13, "saddles_sought": 1, "saddles_that_it_found": 0}, "doubts": ["A molecule with a ring or a multiple bond often falls apart fastest by a shift of hydrogen, a retro-ene step or its ring's opening, which the total lacks.", "Some of these results are doubtful; see the notes after them."], "channels": [{"reaction": "cymene → cyclo[C(CH3)CHCHC(CHCH3)CHCH] + CH3", "how": "a covalent bond breaks", "products_less_the_molecule": {"enthalpy_at_298_K_kJ_per_mol": {"ωB97M-V": 321.4, "PBE0-D3(BJ)": 305.1, "r²SCAN-D4": 276.8, "ωB97M(2)": 328.3, "CCSD(T)": 319.3}, "agreement": "They agree on its sign, and span 51 kJ/mol, or 16% of ωB97M-V's.", "the_same_in_plane_waves": {"rev-vdW-DF2": 303.7, "r²SCAN+rVV10": 278.8, "optB88-vdW": 296.7, "RPBE": 265.3}, "PBE0-D3(BJ)_entropy_at_298_K_and_1_bar_J_per_mol_K": 171}, "ceiling_on_the_forward_rate_at_300_°C": {"log10_per_s_in_100_Pa_of_N2": {"ωB97M-V": -10.2, "PBE0-D3(BJ)": -8.7, "r²SCAN-D4": -6.1, "ωB97M(2)": -10.8, "CCSD(T)": -10.0}, "in_ωB97M-V": {"at_high_pressure": {"log10_per_s": -10.2, "Arrhenius_energy_kJ_per_mol": 322, "log10_of_the_prefactor_per_s": 19.2}, "log10_of_the_share_of_10_Pa_of_this_reactant_that_this_step_alone_would_split_at_equilibrium": -8.1}}}, {"reaction": "cymene → cyclo[C(C(CH3)2)CHCHC(CH3)CHCH] + H", "how": "a covalent bond breaks", "products_less_the_molecule": {"enthalpy_at_298_K_kJ_per_mol": {"ωB97M-V": 361.4, "PBE0-D3(BJ)": 340.3, "r²SCAN-D4": 332.2, "ωB97M(2)": 366.9, "CCSD(T)": 364.9}, "agreement": "They agree on its sign, and span 35 kJ/mol, or 10% of ωB97M-V's.", "the_same_in_plane_waves": {"rev-vdW-DF2": 348.0, "r²SCAN+rVV10": 332.5, "optB88-vdW": 345.5, "RPBE": 325.2}, "PBE0-D3(BJ)_entropy_at_298_K_and_1_bar_J_per_mol_K": 116}, "ceiling_on_the_forward_rate_at_300_°C": {"log10_per_s_in_100_Pa_of_N2": {"ωB97M-V": -16.3, "PBE0-D3(BJ)": -14.3, "r²SCAN-D4": -13.6, "ωB97M(2)": -16.7, "CCSD(T)": -16.6}, "in_ωB97M-V": {"at_high_pressure": {"log10_per_s": -16.3, "Arrhenius_energy_kJ_per_mol": 362, "log10_of_the_prefactor_per_s": 16.8}, "log10_of_the_share_of_10_Pa_of_this_reactant_that_this_step_alone_would_split_at_equilibrium": -11.4}}}, {"reaction": "cymene → cyclo[C(C(CH2)(CH3))CHCHC(CH3)CHCH] + H2", "how": "an elimination", "products_less_the_molecule": {"enthalpy_at_298_K_kJ_per_mol": {"ωB97M-V": 120.0, "PBE0-D3(BJ)": 126.4, "r²SCAN-D4": 114.0, "ωB97M(2)": 120.6, "CCSD(T)": 114.9}, "agreement": "They agree on its sign, and span 12 kJ/mol, or 10% of ωB97M-V's.", "the_same_in_plane_waves": {"rev-vdW-DF2": 101.7, "r²SCAN+rVV10": 115.1, "optB88-vdW": 98.6, "RPBE": 93.4}, "PBE0-D3(BJ)_entropy_at_298_K_and_1_bar_J_per_mol_K": 123}, "saddle": "In 48 tries the learned potential found no saddle that joins these, which doesn't show that there is none. It has no rate."}], "these_channels_together": {"conditions": "10 Pa of the vapour in 100 Pa of N2. In ωB97M-V at 300 °C the fastest is cymene → cyclo[C(CH3)CHCHC(CHCH3)CHCH] + CH3, which has only a ceiling. It's for single molecules, with no oligomer counted.", "fastest_of_them_at_300_°C": "the same in every method", "log10_of_the_ceiling_on_the_forward_rate_per_s": {"100 °C": {"ωB97M-V": -25.9, "PBE0-D3(BJ)": -23.7, "r²SCAN-D4": -19.7, "ωB97M(2)": -26.9, "CCSD(T)": -25.7}, "200 °C": {"ωB97M-V": -16.4, "PBE0-D3(BJ)": -14.6, "r²SCAN-D4": -11.5, "ωB97M(2)": -17.2, "CCSD(T)": -16.2}, "300 °C": {"ωB97M-V": -10.2, "PBE0-D3(BJ)": -8.7, "r²SCAN-D4": -6.1, "ωB97M(2)": -10.8, "CCSD(T)": -10.0}, "400 °C": {"ωB97M-V": -5.8, "PBE0-D3(BJ)": -4.6, "r²SCAN-D4": -2.4, "ωB97M(2)": -6.4, "CCSD(T)": -5.7}}, "spread_across_methods_in_powers_of_ten": {"100 °C": 7.2, "200 °C": 5.7, "300 °C": 4.7, "400 °C": 4.0}, "°C_at_which_the_ceiling_on_the_forward_rate_reaches_0.01_per_s": {"ωB97M-V": 520, "PBE0-D3(BJ)": 480, "r²SCAN-D4": 410, "ωB97M(2)": 540, "CCSD(T)": 515}, "°C_at_which_cymene → cyclo[C(CH3)CHCHC(CHCH3)CHCH] + CH3_alone_would_split_1%_of_10_Pa_of_its_reactant_at_equilibrium": {"ωB97M-V": 700, "PBE0-D3(BJ)": 655, "r²SCAN-D4": 565, "ωB97M(2)": 720, "CCSD(T)": 695}}, "species": [{"species": "cymene", "spin_in_ωB97M-V": "singlet", "in_PBE0-D3(BJ)": {"bond_lengths_Å": {"C–H": [1.08, 1.09], "C–C": [1.38, 1.39, 1.5, 1.51, 1.52]}, "dipole_moment_D": 0.03, "highest_filled_level_eV": -6.66, "orbital_gap_eV": 6.5, "zero_point_energy_kJ_per_mol": 558.0, "entropy_at_298_K_J_per_mol_K": 419, "atoms_Å": "C 0.000 0.000 0.000; H -0.393 -0.407 -0.935; H 0.988 0.411 -0.218; H -0.647 0.823 0.303; C 0.072 -1.054 1.062; C -0.671 -0.959 2.230; H -1.317 -0.101 2.382; C -0.602 -1.944 3.206; H -1.194 -1.843 4.110; C 0.213 -3.057 3.051; C 0.285 -4.122 4.116; H -0.391 -3.814 4.920; C -0.196 -5.472 3.594; H 0.452 -5.834 2.792; H -0.187 -6.220 4.391; H -1.210 -5.404 3.198; C 1.688 -4.233 4.704; H 2.407 -4.547 3.944; H 1.713 -4.971 5.509; H 2.025 -3.276 5.105; C 0.960 -3.151 1.878; H 1.609 -4.006 1.721; C 0.891 -2.171 0.905; H 1.485 -2.272 0.002"}}, {"species": "CH3", "spin_in_ωB97M-V": "doublet", "in_PBE0-D3(BJ)": {"bond_lengths_Å": {"C–H": [1.08]}, "atoms_Å": "C 0.000 0.000 0.000; H 0.208 0.568 0.894; H -0.318 -1.029 0.076; H 0.110 0.460 -0.970"}}, {"species": "cyclo[C(CH3)CHCHC(CHCH3)CHCH]", "spin_in_ωB97M-V": "doublet", "in_PBE0-D3(BJ)": {"bond_lengths_Å": {"C–H": [1.08, 1.09, 1.1], "C–C": [1.37, 1.38, 1.4, 1.41, 1.42, 1.48, 1.5]}, "atoms_Å": "C 0.000 0.000 0.000; H -0.823 -0.301 0.659; H -0.058 -0.650 -0.881; H -0.198 1.019 -0.329; C 1.316 -0.104 0.678; H 1.919 0.792 0.777; C 1.840 -1.298 1.205; C 3.105 -1.312 1.839; H 3.662 -0.384 1.911; C 3.632 -2.469 2.361; H 4.604 -2.444 2.843; C 2.939 -3.683 2.287; C 3.534 -4.941 2.837; H 3.970 -4.776 3.824; H 4.334 -5.314 2.191; H 2.786 -5.729 2.924; C 1.690 -3.680 1.667; H 1.132 -4.608 1.602; C 1.148 -2.528 1.138; H 0.174 -2.566 0.666"}}, {"species": "cyclo[C(C(CH3)2)CHCHC(CH3)CHCH]", "spin_in_ωB97M-V": "doublet", "in_PBE0-D3(BJ)": {"bond_lengths_Å": {"C–H": [1.08, 1.09, 1.1], "C–C": [1.38, 1.4, 1.41, 1.42, 1.49, 1.5]}, "atoms_Å": "C 0.000 0.000 0.000; H -0.844 -0.683 0.110; H -0.251 0.730 -0.771; H 0.846 -0.587 -0.372; C 0.334 0.668 1.296; C 0.901 1.942 1.330; H 1.077 2.467 0.396; C 1.241 2.551 2.518; H 1.676 3.542 2.494; C 1.030 1.913 3.762; C 1.376 2.533 4.990; C 1.983 3.895 5.003; H 1.328 4.640 4.539; H 2.927 3.927 4.447; H 2.189 4.226 6.021; C 1.137 1.832 6.284; H 1.457 2.441 7.129; H 1.676 0.879 6.339; H 0.077 1.593 6.431; C 0.450 0.624 3.714; H 0.259 0.090 4.636; C 0.116 0.029 2.518; H -0.330 -0.960 2.524"}}, {"species": "H", "spin_in_ωB97M-V": "doublet"}, {"species": "cyclo[C(C(CH2)(CH3))CHCHC(CH3)CHCH]", "spin_in_ωB97M-V": "singlet", "in_PBE0-D3(BJ)": {"bond_lengths_Å": {"C–H": [1.08, 1.09], "C–C": [1.33, 1.38, 1.39, 1.4, 1.48, 1.5]}, "atoms_Å": "C 0.000 0.000 0.000; H 0.456 -0.838 0.511; H -1.081 0.008 -0.061; C 0.723 0.996 -0.515; C 0.050 2.174 -1.153; H 0.450 2.366 -2.151; H -1.024 2.010 -1.231; H 0.204 3.084 -0.567; C 2.198 0.996 -0.466; C 2.922 2.186 -0.506; H 2.401 3.132 -0.578; C 4.307 2.189 -0.437; H 4.839 3.134 -0.461; C 5.026 1.005 -0.342; C 6.522 1.000 -0.280; H 6.951 0.494 -1.148; H 6.921 2.014 -0.253; H 6.879 0.474 0.608; C 4.306 -0.188 -0.322; H 4.839 -1.131 -0.268; C 2.927 -0.194 -0.386; H 2.401 -1.141 -0.399"}}, {"species": "H2", "spin_in_ωB97M-V": "singlet", "in_PBE0-D3(BJ)": {"bond_lengths_Å": {"H–H": [0.74]}, "atoms_Å": "H 0.000 0.000 0.000; H -0.017 0.678 -0.309"}}], "relaxed_again_in_plane_waves": {"method": "From the same search, relaxed in rev-vdW-DF2 with the spin held, and with vibrations by finite differences. Its entropy is harmonic, at 1 bar, with softer modes raised to 50 cm⁻¹.", "species": [{"species": "cymene", "in_rev-vdW-DF2": {"spin": "singlet", "entropy_at_298_K_J_per_mol_K": 424, "wavenumbers_cm⁻¹_(imaginary_as_negative)": "-28 37 91 185 205 230 254 285 348 375 401 436 522 530 639 684 718 804 805 817 882 902 926 938 947 974 1012 1025 1042 1092 1105 1140 1173 1204 1207 1279 1298 1313 1348 1348 1365 1369 1404 1435 1435 1438 1447 1452 1457 1504 1570 1610 2920 2936 2939 2940 2988 2999 3005 3012 3013 3022 3057 3058 3074 3076"}}]}, "notes_on_the_results": {"doubts": ["The total lacks cymene → cyclo[C(C(CH2)(CH3))CHCHC(CH3)CHCH] + H2, which has no rate but may be faster."]}, "run_times": ["search over shapes, conformers and spins, with the learned potential OrbMol-v2, 6 runs (2 to 24 atoms): 13 to 55 s each on 4 vCPUs (AMD EPYC, Intel Xeon).", "rev-vdW-DF2 relaxations and vibrations in plane waves, in the DFT code (24 atoms): 2,487 s on 8 vCPUs (AMD EPYC).", "single points in four functionals in plane waves, in the DFT code, in which at least one calculation stopped for want of memory, 5 runs (20 to 24 atoms): 60 to 109 s each on 8 vCPUs (AMD EPYC).", "single points in four functionals in plane waves, in the DFT code, 5 runs (20 to 24 atoms): 89 to 131 s each on 16 vCPUs (AMD EPYC).", "PBE0-D3(BJ) relaxations and vibrations, in the DFT code, 4 runs (20 to 24 atoms): 60 to 136 s each on 8 vCPUs (AMD EPYC).", "single points in four functionals, with PBE0's charges and bond orders, in the DFT code, 4 runs (20 to 24 atoms): 68 to 92 s each on 8 vCPUs (AMD EPYC).", "survey of the ways to fall apart, with the learned potential OrbMol-v2 (24 atoms): 81 s on 4 vCPUs (Intel Xeon).", "CCSD(T) in a triple-zeta basis, and MP2 in a quadruple-zeta one, in the DFT code, 3 runs (20 to 24 atoms): 249 to 1,112 s each on 32 vCPUs (AMD EPYC).", "PBE0-D3(BJ) relaxations and vibrations, in the DFT code, 3 runs (1 to 4 atoms): 3 to 8 s each on 4 vCPUs (AMD EPYC).", "single points in four functionals, with PBE0's charges and bond orders, in the DFT code, 3 runs (1 to 4 atoms): 4 to 8 s each on 4 vCPUs (AMD EPYC).", "CCSD(T) in a triple-zeta basis, and MP2 in a quadruple-zeta one, in the DFT code, 3 runs (1 to 4 atoms): 2 to 4 s each on 4 vCPUs (AMD EPYC).", "single points in four functionals in plane waves, in the DFT code, 3 runs (1 to 4 atoms): 44 to 71 s each on 8 vCPUs (AMD EPYC).", "CCSD(T) in a triple-zeta basis, and MP2 in a quadruple-zeta one, in the DFT code, in which at least one calculation stopped for want of memory (20 atoms): 149 s on 16 vCPUs (AMD EPYC).", "CCSD(T) in a triple-zeta basis, and MP2 in a quadruple-zeta one, in the DFT code (23 atoms): 61 s on one H200.", "search for a saddle point, with the learned potential OrbMol-v2 (24 atoms): 406 s on 4 vCPUs (AMD EPYC)."]}